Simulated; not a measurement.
{"formula": "LiCrO2", "space_group": "Fd-3m", "property": "electric field gradients and quadrupole couplings", "method": {"name": "r²SCAN+U (U = 1 eV on Cr)", "program": "dft", "known_error": "In our tests on 74 crystals, none a known magnet or with a U, 83 quadrupole couplings lay typically 10% from the measured ones, but small ones can be far off, and in four salts with nearly degenerate d orbitals Fe's Mössbauer splittings were mostly 1.6 to 3 times too large."}, "notes": ["The gradients are for atoms at rest. Vzz is the tensor's principal value of largest size. A coupling is the size of eQVzz/h, for the isotope's tabulated quadrupole moment Q (Stone, IAEA, INDC(NDS)-0833, 2021).", "The gradients are those of the magnetic state, whose order, uneven filling of the orbitals or slight distortion can give a site a gradient or an asymmetry that the structure's symmetry forbids. Where it makes a site's atoms differ, the largest is given. An NQR line leaves out the hyperfine field of that order, which would split it.", "The remaining notes are on the crystal's structure and ground state.", "In our tests on oxides, the gap in r²SCAN with a U missed measured ones by 0.5 eV on average, and was about as often too wide as too narrow.", "r²SCAN+U can choose the wrong magnetic order, or give one to a crystal that really has none."], "caution": "The crystal's structure or ground state is in some doubt; see the notes after the results.", "values": {"sites": {"Li": {"Vzz_1e21_V_per_m2": -0.055, "asymmetry": 0.25, "Vzz_axis": "at 54° to its shortest bond (to O)", "isotope": "7Li", "quadrupole_coupling_size_MHz": 0.053, "highest_NQR_line_MHz": 0.027}, "Cr": {"Vzz_1e21_V_per_m2": -0.51, "asymmetry": 0.61, "isotope": "53Cr", "quadrupole_coupling_size_MHz": 1.84, "highest_NQR_line_MHz": 0.975}, "O": {"Vzz_1e21_V_per_m2": -1.63, "asymmetry": 0.04, "isotope": "17O", "quadrupole_coupling_size_MHz": 1.01, "highest_NQR_line_MHz": 0.302}}}, "structure": {"origin_choice": 2, "cell": {"a": 8.229}, "sites": [["Li", "16c", 0, 0, 0], ["Cr", "16d", 0.5, 0.5, 0.5], ["O", "32e", 0.2574, 0.2574, 0.2574]], "relaxed_in": "r²SCAN+U (U = 1 eV on Cr)", "starting_structure": "a calculated one from the Open Quantum Materials Database"}, "ground_state": {"method": "r²SCAN+U", "program": "dft", "energy_above_hull_meV_per_atom": 0, "magnetic_order": "antiferromagnetic"}, "notes_on_the_results": {"notes": ["The remaining notes are on the crystal's structure and ground state.", "In its magnetic order, a distortion strains the crystal by up to 0.3% and shifts atoms by up to 0.01 Å, which is averaged out in the structure that is given."]}, "run_times": {"this_property": ["r²SCAN+U single point with electric field gradients (32 atoms, 150 k-points, spin-polarised): 43 s on 16 vCPUs (Intel Xeon)."]}}